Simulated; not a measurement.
{"guest": "S", "face": "ZrSi₂(021)", "about": "S in place of Si, from the face inwards. That bears on whether it gathers at the face of a growing film of ZrSi2, or is buried in it. The face was cut from the crystal with a = 3.70, b = 14.79, c = 3.67 Å, with Si outermost.", "method": "Plane-wave PAW DFT in VASP 6.6.1, with its usual datasets at 450 eV. rev-vdW-DF2 made the structures, from the proposals of the learned potential PET-MAD. RPBE, BEEF-vdW and r²SCAN+rVV10 are single points on those, with all lengths scaled to each one's own lattice. The face is an ideal one, in a small cell with no other defect, and energies are electronic unless they say otherwise. The slab is Zr16Si32, 12.2 Å thick with its lowest 16 atoms held, in a cell of 0.61 nm² by 25.7 Å. Its k-mesh is 3×3 for structures and 4×5 shifted for energies, which are extrapolated from a Gaussian smearing of 0.2 eV, and have a dipole correction. The slab's runs have no spin, and each state was tested for a magnet from one start in rev-vdW-DF2. Against rev-vdW-DF2's, lengths are +0.7% in RPBE, +0.0% in BEEF-vdW, -0.2% in r²SCAN+rVV10. The guest is counted from H2S less H2, in the gas, and the atom that it replaces from solid Si, which needn't be in equilibrium with this compound.", "search": "One Si atom was replaced in each of 4 of its planes, which belong to 2 unlike sublattices. Energies are compared within each. At each site, PET-MAD relaxed 32 starts up to 1.5 Å off the site, and DFT the lowest one or two that stayed within 2.4 Å of it and left the other atoms on theirs. Any structure in which whole planes of the film had slid was set aside, even if lower, since these values are for the unfaulted film. The guest may be lower between the atoms, on top of the face, or where a neighbour has filled the site, none of which is sought here, and nor is any barrier.", "known_errors": ["Our check against measurements, mostly quoted ones, had only lone atoms in pure metals, with no halogen and only two on a lattice site. It added the interstitials' zero-point energies. For the deepest H's energy against the enthalpy of solution in the bulk, in 14 cases (H), rev-vdW-DF2 was off by a mean 0.11 eV (24% of their mean size), and by 21% in the changes between them, which met our mark. The first figure is 42% in RPBE, 52% in BEEF-vdW and 23% in r²SCAN+rVV10. For the face's state against the deepest, beside the enthalpy of segregation, in 15 cases (C, S, Si and H), rev-vdW-DF2 was off by a mean 0.29 eV (23% of their mean size), and by 56% in the changes between them, which missed our mark. The first figure is 25% in RPBE, 25% in BEEF-vdW and 30% in r²SCAN+rVV10. Those on a lattice site were off by 0.70 eV (50%) and 0.75 eV (79%), against measurements that we had marked beforehand as weak.", "In random samples, the differences between a case's states and tops moved by a mean 0.01 eV (1% of their mean size) and at most 0.10 eV, in 174 cases, with two more k-points each way in rev-vdW-DF2. Lone atoms' formation energies then moved by a mean 0.01 eV (1% of their mean size) and at most 0.14 eV, in 171 cases. The Bader charges' grid wasn't tested.", "Our DFT code, a second code with its own datasets, differed on the energies between states and tops by a mean 0.02 eV (1% of their mean size) and at most 0.14 eV, in 122 cases, and in r²SCAN+rVV10 by a mean 0.02 eV (1% of their mean size) and at most 0.15 eV, in 122 cases. It didn't repeat the formation energies.", "On lattice sites, a larger slab moved those differences in rev-vdW-DF2 by a mean 0.11 eV (13% of their mean size) and at most 0.53 eV, in 18 cases, and the formation energies by a mean 0.09 eV (5% of their mean size) and at most 0.59 eV, in 20 cases.", "Between the atoms, a larger slab moved those differences in rev-vdW-DF2 by a mean 0.08 eV (4% of their mean size) and at most 0.37 eV, in 9 cases, and the formation energies by a mean 0.05 eV (4% of their mean size) and at most 0.20 eV, in 9 cases.", "With three times the starts, on the same potential, 1 of 119 states and 1 of 15 tops were new or over 0.05 eV lower."], "sites": [{"site_under_the_outermost_atoms_Å": 0.0, "sublattice": "A", "the_guest_lies": "in the site", "formation_energy_eV": {"rev-vdW-DF2": -1.81, "RPBE": -1.26, "BEEF-vdW": -1.64, "r²SCAN+rVV10": -1.8, "range": "0.55 eV, 34% of their mean size", "signs": "agree"}, "energy_over_that_at_5.6_Å_eV": {"rev-vdW-DF2": -1.75, "RPBE": -1.87, "BEEF-vdW": -1.9, "r²SCAN+rVV10": -1.9, "range": "0.15 eV, 8% of their mean size", "signs": "agree"}, "in_rev-vdW-DF2": {"move_off_the_site_Å": 0.14, "height_over_the_clean_face's_outermost_atoms_Å": -0.14, "nearest_neighbours_Å": {"Si": [2.34], "Zr": [2.75, 2.75, 2.77, 2.78]}, "bader_charge_e": -1.17, "largest_move_of_a_film_atom_Å": 0.18, "it_and_its_neighbours_Å": "S 0.00 0.00 -0.14; Si -0.39 -0.09 -2.44; Zr 1.25 2.16 -1.27; Zr 2.06 -1.43 -1.28; Zr -2.18 1.40 -1.12; Zr -1.37 -2.21 -1.13"}}, {"site_under_the_outermost_atoms_Å": 0.4, "sublattice": "B", "the_guest_lies": "in the site", "formation_energy_eV": {"rev-vdW-DF2": -1.69, "RPBE": -1.14, "BEEF-vdW": -1.53, "r²SCAN+rVV10": -1.71, "range": "0.57 eV, 38% of their mean size", "signs": "agree"}, "energy_over_that_at_5.3_Å_eV": {"rev-vdW-DF2": -1.55, "RPBE": -1.66, "BEEF-vdW": -1.68, "r²SCAN+rVV10": -1.69, "range": "0.14 eV, 9% of their mean size", "signs": "agree"}, "in_rev-vdW-DF2": {"move_off_the_site_Å": 0.1, "height_over_the_clean_face's_outermost_atoms_Å": -0.45, "nearest_neighbours_Å": {"Si": [2.61, 2.62], "Zr": [2.78, 2.79, 2.79]}, "bader_charge_e": -1.02, "largest_move_of_a_film_atom_Å": 0.12, "it_and_its_neighbours_Å": "S 0.00 0.00 -0.45; Si 1.22 -1.69 -2.02; Si 0.38 2.06 -2.02; Zr 2.63 0.60 -1.11; Zr -1.49 -2.20 -1.28; Zr -2.29 1.37 -1.26"}}, {"site_under_the_outermost_atoms_Å": 5.3, "sublattice": "B", "the_guest_lies": "in the site", "formation_energy_eV": {"rev-vdW-DF2": -0.14, "RPBE": 0.52, "BEEF-vdW": 0.16, "r²SCAN+rVV10": -0.02, "range": "0.66 eV, 314% of their mean size", "signs": "differ"}, "in_rev-vdW-DF2": {"move_off_the_site_Å": 0.05, "height_over_the_clean_face's_outermost_atoms_Å": -5.24, "nearest_neighbours_Å": {"Si": [2.71, 2.71, 2.76, 2.77], "Zr": [2.75, 2.77, 2.78, 2.8]}, "bader_charge_e": -1.0, "largest_move_of_a_film_atom_Å": 0.16, "it_and_its_neighbours_Å": "S 0.00 0.00 -5.24; Si -0.41 -2.08 -3.56; Si -1.25 1.72 -3.56; Zr -2.61 -0.58 -4.62; Si 1.28 -1.69 -7.02; Si 0.44 2.08 -7.02; Zr 2.23 -1.37 -4.34; Zr 1.44 2.20 -4.34; Zr -1.01 -0.23 -7.85"}}, {"site_under_the_outermost_atoms_Å": 5.6, "sublattice": "A", "the_guest_lies": "in the site", "formation_energy_eV": {"rev-vdW-DF2": -0.05, "RPBE": 0.61, "BEEF-vdW": 0.26, "r²SCAN+rVV10": 0.1, "range": "0.66 eV, 259% of their mean size", "signs": "differ"}, "in_rev-vdW-DF2": {"move_off_the_site_Å": 0.06, "height_over_the_clean_face's_outermost_atoms_Å": -5.56, "nearest_neighbours_Å": {"Si": [2.54, 2.93], "Zr": [2.67, 2.69, 2.7, 2.71, 2.86, 2.86]}, "bader_charge_e": -1.22, "largest_move_of_a_film_atom_Å": 0.63, "it_and_its_neighbours_Å": "S 0.00 0.00 -5.56; Si 2.25 0.51 -6.61; Zr -1.91 1.44 -4.37; Zr -1.14 -2.12 -4.37; Zr 0.44 -1.75 -7.57; Zr -0.35 1.78 -7.57; Zr 2.36 -1.33 -4.64; Zr 1.57 2.21 -4.64; Si 1.08 0.24 -2.84"}}], "run_times": ["rev-vdW-DF2 single points on a crystal at several volumes in VASP, 2 runs (2 to 6 atoms): 395 to 877 s each on 16 vCPUs (AMD EPYC).", "RPBE single points on a crystal at several volumes in VASP, 2 runs (2 to 6 atoms): 23 to 248 s each on 16 vCPUs (AMD EPYC, Intel Xeon).", "BEEF-vdW single points on a crystal at several volumes in VASP, 2 runs (2 to 6 atoms): 395 to 932 s each on 16 vCPUs (AMD EPYC, Intel Xeon).", "r²SCAN+rVV10 single points on a crystal at several volumes in VASP, 2 runs (2 to 6 atoms): 367 to 2,069 s each on 16 vCPUs (AMD EPYC).", "a search with the learned potential PET-MAD, 5 runs (48 atoms): 28 to 60 s each on 16 vCPUs (AMD EPYC, Intel Xeon).", "rev-vdW-DF2 relaxation of a slab in VASP, with the learned potential PET-MAD choosing the steps, 8 runs (48 atoms): 258 to 671 s each on 16 vCPUs (AMD EPYC, Intel Xeon).", "rev-vdW-DF2 single point on a slab in VASP, with Bader's charges by critic2, 6 runs (48 atoms): 409 to 597 s each on 16 vCPUs (AMD EPYC, Intel Xeon).", "RPBE, BEEF-vdW and r²SCAN+rVV10 single points on a slab in VASP, 5 runs (48 atoms): 1,363 to 2,402 s each on 16 vCPUs (AMD EPYC, Intel Xeon).", "rev-vdW-DF2 test for spin in VASP, 5 runs (48 atoms): 786 to 1,495 s each on 16 vCPUs (AMD EPYC, Intel Xeon).", "rev-vdW-DF2 relaxation of a molecule, and its single points in four functionals, in VASP, 2 runs (2 to 3 atoms): 132 to 206 s each on 16 vCPUs (AMD EPYC)."]}